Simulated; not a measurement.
{"step": "HCO* → CH* + O*", "face": "η₂-CuAl(001)", "about": "Part of a network of reactions for the thermal atomic layer deposition of CuAl on itself. The slab was cut from the crystal at rev-vdW-DF2's lattice (a = 12.064, b = 4.085, c = 6.914 Å), and is 11.3 Å thick, with its lowest 70% of atoms held and Al and Cu outermost. That cell is monoclinic, with β = 124.9°. In rev-vdW-DF2 it had the lowest surface energy of 43 endings of 6 low-index faces that aren't polar, each in its smallest cell, at chemical potentials midway between those of the film's equilibria with its two neighbouring solids. In rev-vdW-DF2's tests of this slab with Cl, CO and an adatom, a finer k-mesh than the energies' moved an energy of adsorption by up to 0.02 eV (1.6%), a wider cell (where the site was the same) by 0.01 eV (1.1%), and more held layers by 0.05 eV (3.6%), where the percentages are of those energies' mean size. The film is taken to be this form of the crystal, though it may grow in another, or be amorphous.", "method": "Plane-wave PAW DFT in our DFT code. rev-vdW-DF2 made the structures and vibrations, from starts that learned potentials proposed, and r²SCAN+rVV10, optB88-vdW and RPBE are single points on those structures. optB88-vdW is close kin to rev-vdW-DF2, so their agreement shows little, and RPBE has no dispersion, so it binds large fragments too weakly. A star marks what is adsorbed. Each fragment is alone in its cell on a clean face, where a film that grows is crowded and rough. Energies are electronic, with no zero-point energy unless they say so. The slab is Al60Cu55, with its lowest 80 atoms held, in a cell of 1.23 nm² by 27.5 Å, with a dipole correction. Its k-mesh is 2×2 shifted for structures and 3×3 shifted for energies, which are extrapolated from a Gaussian smearing of 0.2 eV. Each energy had a search for lower electronic states. rev-vdW-DF2's also tested for a magnet, and the other methods have spin only where it found one. Wavenumbers are with the slab held still, so by the reduced mass the stretch of a bond to one of its atoms is too low, by up to about half where that atom is much the lighter. Reactants and products are each at their lowest found, and apart, from runs that aren't among those timed here. Atoms count as bonded within 1.22 times the sum of their covalent radii plus 0.1 Å, and hollows of different stacking aren't told apart.", "search": "The learned potential PET-MAD began 18 scans and 40 guesses with the bonds half made, and refined the lowest, which it also tried at 24 other places. Another learned potential climbed from 32 copies of the lowest tops. DFT tried 1 of the lowest paths, and a lower one may exist. Moves between sites and conformers are taken to be faster than the step. One calculator jumped between all these structures, which is the likely cause of any warning on its trajectory's energy.", "known_errors": ["Against 15 barriers of small molecules on Ru, Rh, Ir and NiAl, derived from measurements (three are those of functionals that match molecular beams, one of them RPBE), the mean absolute error was 0.41 eV (46% of the mean size) in rev-vdW-DF2, 0.50 (55%) in r²SCAN+rVV10, 0.35 (39%) in optB88-vdW and 0.16 (18%) in RPBE. On average rev-vdW-DF2 put the 7 from the gas 0.56 eV (77%) too low, the 5 splittings on the surface 0.29 eV (31%) too low and the 3 recombinations 0.28 eV (22%) too high. In rev-vdW-DF2, 29 differences between them of over 0.2 eV (0.87 on average) were 58% off, and 86% had the right sign. So rev-vdW-DF2 missed our pass mark (0.2 eV and 25%, with differences under 50% off and 85% right in sign). RPBE met it. Trends between faces are barely tested. No measured case had a halogen, a precursor or a large ligand, or was on Mo or a silicide.", "A random 162 steps were searched again on PET-MAD alone, about three times as hard and from another seed. In rev-vdW-DF2 its top was over 0.1 eV lower (about 14% of a typical barrier) in 24, and that much higher in 11. Only 10 of the lower ones were converged saddles that lead to the products, and those were at most 0.5 eV lower.", "As a test of the program alone, VASP made r²SCAN+rVV10 single points on the same structures for 1099 steps of smaller fragments without spin. Its barriers differed from our DFT code's by a mean 0.004 eV (0.6% of their mean size), and by at most 0.03."], "outcome": "The top is a saddle that was converged on DFT's forces, with a negative curvature along its mode. DFT relaxations from its two sides gave the structures before and after it. Those could stop at 0.05 eV/Å, so either may be a shelf and no true minimum.", "top_above_the_reactants_eV": {"rev-vdW-DF2": 0.62, "r²SCAN+rVV10": 0.68, "optB88-vdW": 0.54, "RPBE": 0.78, "range": "0.24 eV, 37% of their mean size (0.14 eV without RPBE)"}, "reaction_energy_eV": {"rev-vdW-DF2": -0.97, "r²SCAN+rVV10": -1.02, "optB88-vdW": -1.08, "RPBE": -0.84, "range": "0.24 eV, 25% of their mean size (0.11 eV without RPBE)", "signs": "agree"}, "rates": {"about": "By transition-state theory, at kT/h over the highest in free energy of the top and the two sides, with no tunnelling, diffusion or count of equivalent paths. Where two fragments meet, a constant is per site, and is to be multiplied by both coverages. The adsorbate's atoms vibrate harmonically on a rigid slab, with imaginary modes and those under 50 cm⁻¹ raised to that, which understates the entropy of what is loosely bound.", "°C": [200, 300, 400], "forward": {"rev-vdW-DF2_zero_point_change_to_the_top_eV": -0.06, "rev-vdW-DF2_prefactor_over_the_top_at_300_°C_per_s": "3.3e+12", "log10_rate_constant_per_s": {"rev-vdW-DF2": [6.6, 7.7, 8.4], "r²SCAN+rVV10": [5.9, 7.1, 7.9], "optB88-vdW": [7.4, 8.3, 9.0], "RPBE": [4.8, 6.2, 7.2], "range": [2.6, 2.1, 1.8], "range_without_RPBE": [1.5, 1.2, 1.1]}}, "backward": {"rev-vdW-DF2_zero_point_change_to_the_top_eV": -0.03, "rev-vdW-DF2_prefactor_over_the_top_at_300_°C_per_s": "7.2e+12", "log10_rate_constant_per_s": {"rev-vdW-DF2": [-3.9, -0.9, 1.2], "r²SCAN+rVV10": [-5.0, -1.8, 0.4], "optB88-vdW": [-4.1, -1.1, 1.0], "RPBE": [-4.2, -1.2, 0.9], "range": [1.1, 0.9, 0.8], "range_without_RPBE": [1.1, 0.9, 0.8]}}}, "in_rev-vdW-DF2": {"apart": {"HCO*": "C to 1 Al; O to 1 Al", "CH*": "C to 2 Al and 2 Cu", "O*": "O to 2 Al"}, "along_the_path": {"before": {"eV_against_the_top_on_the_structures_mesh": -0.58, "parting_C1–O3_Å": 1.5, "bonded": "C to 2 Al and 1 Cu; O to 2 Al"}, "top": {"eV_against_the_top_on_the_structures_mesh": 0.0, "parting_C1–O3_Å": 2.27, "bonded": "C to 1 Al and 1 Cu; O to 2 Al"}, "after": {"eV_against_the_top_on_the_structures_mesh": -1.65, "parting_C1–O3_Å": 4.22, "bonded": "C to 2 Al and 2 Cu; O to 2 Al"}}, "at_the_top": {"bonds_to_the_slab_Å": {"C1–Cu(s)": [1.91], "C1–Al(s)": [1.94], "O3–Al(s)": [1.8, 1.8]}, "own_bonds_Å": {"C1–H2": 1.1}, "bader_charge_e": -2.39, "bader_charges_e": {"C1": -0.96, "H2": 0.08, "O3": -1.51}, "work_function_eV": {"clean": 4.09, "with_it": 4.26}, "d_band_centre_of_the_bonded_atoms_when_clean_eV": -3.45, "largest_move_of_a_slab_atom_Å": 0.61, "wavenumbers_cm-1": "220i 174 407 467 521 549 679 742 3053", "structure_Å": "C1 0.00 0.00 1.30; H2 -0.17 0.11 2.37; O3 -0.35 2.24 1.24; Cu(s) -1.17 -0.73 -0.02; Al(s) 1.51 -0.45 0.17; Al(s) 0.93 2.99 0.21; Al(s) -1.79 1.68 0.31"}}, "run_times": ["a search for a fragment's poses with the learned potential PET-MAD (118 atoms): 197 s on 16 vCPUs (AMD EPYC).", "a search for a step's saddles with the learned potential PET-MAD (118 atoms): 1,122 s on 16 vCPUs (AMD EPYC).", "rev-vdW-DF2 search for a saddle and its ends in our DFT code, with the learned potential PET-MAD choosing the steps (118 atoms): 1,152 s on 16 vCPUs (Intel Xeon).", "rev-vdW-DF2 relaxation of a slab in our DFT code (115 atoms): 109 s on 16 vCPUs (Intel Xeon).", "rev-vdW-DF2 single point on a slab in our DFT code, with a search for lower electronic states, 3 runs (115 to 118 atoms): 61 to 696 s each on 16 vCPUs (AMD EPYC, Intel Xeon).", "r²SCAN+rVV10 single point on a slab in our DFT code, with a search for lower electronic states, 2 runs (115 to 118 atoms): 171 to 625 s each on 16 vCPUs (AMD EPYC, Intel Xeon).", "optB88-vdW single point on a slab in our DFT code, with a search for lower electronic states, 2 runs (115 to 118 atoms): 215 to 266 s each on 16 vCPUs (Intel Xeon).", "RPBE single point on a slab in our DFT code, with a search for lower electronic states, 2 runs (115 to 118 atoms): 43 to 52 s each on 16 vCPUs (AMD EPYC).", "searches for saddles and their ends with a learned potential, and not DFT (118 atoms): 6 s on one shared H100.", "rev-vdW-DF2 force constants of an adsorbate by finite differences in our DFT code (118 atoms): 596 s on 16 vCPUs (Intel Xeon)."]}